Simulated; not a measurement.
{"material": "amorphous SiO₂/largely crystalline HfO₂ with an oxide layer of 75% Sr and 25% Li", "family": "dipole layers between amorphous silica and largely crystalline hafnia", "design": {"dopant": "Sr", "codopant": "Li", "share": 25}, "added_cations_1e14_per_cm2": {"Li": 1.81, "Sr": 5.44}, "method": "Learned potentials made this structure. NEP89 quenched the two films, and PET-MAD relaxed them, and then, with every mass set to 25 u, melted the middle of the stack at 5000 K, held it at 3200 K for 4.5 ps, cooled it to 1400 K in 9 ps and then to 100 K, and relaxed it. r²SCAN at 500 eV (PAW, Γ point, dipole correction) then relaxed it for up to 12 steps, towards 0.12 eV/Å. Atoms tagged 0 stayed where the potentials put them, and those tagged 2 moved as one body. The undoped stacks' and crystalline oxides' values were calculated beforehand in the DFT code, with the same PAW files. A threshold shift is the vacuum step of a blank, which is the same stack with a layer of HfO₂, less this stack's.", "check_against_measurements": "This method missed its check: for six elements, differences between mean shifts were 0.32 V off, where 0.25 was allowed and predicting no change gives 0.44. That supports a large change's direction, and not its size. The other quantities are unchecked. No measured shift was compared for Li. Measured with Sr alone, in other stacks: the most negative of five caps of unknown dose (Kirsch et al., Applied Physics Letters, 2008), whose shifts were 0.25 to 0.6 V in size (Sivasubramani et al., VLSI Symposium 2007).", "limits": "There is no silicon channel, gate metal or fixed charge, and the layer was put at the interface by hand. The potentials have no explicit long-range electrostatics. PET-MAD's energies favour large dipoles more than r²SCAN's do, so it probably exaggerates differences between layers. The slab's free faces can set its gap. The melt's height is fixed by an assumed volume for each oxide, which the added thickness mostly repeats.", "note": "This is one small glass. Its step scatters from glass to glass by 0.6 to 1.2 V, depending on the layer, so only the mean of many is a prediction. A state's shares are as the DFT code divides it among the atoms, and another division would give other shares.", "zero_of_the_shifts": "The blank only adds HfO₂ to HfO₂, which should shift nothing, yet its vacuum step lies 0.26 ± 0.05 V from that of the stack with no layer, for an unknown cause. So the zero of these shifts is unsure by about that much, and those from the blank were mostly more negative than the measured ones.", "threshold_shift_of_all_cells_V": {"mean": -1.219, "standard_error": 0.075, "cells": 128, "mean_from_the_stack_with_no_layer": -0.954}, "r2SCAN": {"vacuum_step_hafnia_less_silica_eV": -1.038, "slab_gap_eV": 3.925, "highest_filled_state_shares": {"O": 0.94, "Si": 0.04, "Hf": 0.0, "Sr": 0.02, "Li": 0.0}, "lowest_empty_state_shares": {"O": 0.47, "Si": 0.0, "Hf": 0.52, "Sr": 0.0, "Li": 0.0}, "threshold_shift_V": 0.264, "largest_force_left_eV_per_angstrom": 0.099, "dopants": {"Li": {"effective_coordination_number": 2.86, "oxygen_bond_angstrom": 1.966, "share_of_its_oxygens_on_Si": 0.17, "share_of_its_oxygens_on_Hf": 0.83}, "Sr": {"effective_coordination_number": 4.81, "oxygen_bond_angstrom": 2.514, "share_of_its_oxygens_on_Si": 0.74, "share_of_its_oxygens_on_Hf": 0.39}}, "Si_O_Si_bridges": 41, "oxygens_on_one_Si": 14, "O_O_bonds": 0}, "structure_from_the_learned_potentials": {"cell_angstrom": [10.5, 10.5, 29.0], "elements": "O O O O O O Si O O O O Si O Si O O O O O O Si Si O O O Si O O Si Si O O Si O O O Si Si O O O Si O Si O Si O O O O O Si Si Si O O Si Si O Si O Si O Si O O O Si O O O Si O O O Hf O O O Hf Hf Hf O O O Hf Hf O O O O O O O O O O O Hf O O Hf O Hf O Hf O O Hf Hf O O Hf O O Hf Hf Hf O O O O O Hf Hf Hf O O O O O O Hf O O O Hf Hf O O Hf Hf O O Sr Sr Sr Li Sr O O O Li Sr O Sr O O O", "tags": "100011010110110101000100011010111101001101001011100110001101101100100010121122221211212212122221111112212112212121122112222121111212211211122212111111111111111", "positions_angstrom": [[0.935, 7.767, 13.078], [0.661, 9.747, 8.352], [6.392, 0.08, 6.087], [7.056, 6.276, 7.977], [1.205, 5.164, 12.693], [6.618, 4.692, 10.052], [3.548, 4.322, 8.599], [10.159, 2.677, 12.024], [1.014, 5.761, 5.729], [1.656, 9.969, 11.144], [5.556, 7.977, 13.137], [2.032, 4.522, 6.028], [3.655, 9.821, 13.087], [6.056, 9.08, 10.024], [0.21, 8.219, 6.234], [8.866, 2.265, 9.705], [8.786, 9.761, 7.077], [3.588, 5.507, 9.664], [6.623, 9.384, 8.501], [3.448, 2.837, 9.246], [7.683, 5.137, 8.908], [4.355, 8.713, 14.012], [4.848, 4.446, 7.63], [6.923, 8.059, 6.152], [3.56, 4.6, 5.376], [10.383, 5.714, 9.592], [5.042, 5.636, 11.804], [0.083, 6.417, 8.14], [1.497, 0.045, 9.592], [8.781, 2.547, 8.101], [7.285, 8.518, 11.028], [2.931, 7.068, 11.606], [2.511, 0.319, 12.431], [3.255, 1.682, 12.055], [0.452, 0.403, 5.974], [0.316, 4.148, 9.837], [10.4, 6.648, 6.53], [6.131, 1.59, 6.654], [0.552, 6.729, 10.657], [1.089, 6.342, 15.272], [1.228, 3.154, 5.579], [1.438, 6.573, 12.009], [7.602, 1.926, 7.214], [0.953, 1.858, 6.54], [3.239, 7.549, 14.396], [5.069, 4.354, 6.023], [8.798, 5.792, 9.905], [5.015, 7.761, 10.047], [6.955, 3.814, 12.515], [2.431, 1.623, 7.15], [10.278, 2.245, 7.594], [10.325, 2.672, 10.444], [5.57, 2.826, 15.444], [3.51, 1.493, 8.342], [5.62, 2.829, 5.703], [5.017, 1.381, 7.808], [7.115, 7.979, 12.556], [6.567, 5.086, 11.667], [8.871, 6.285, 6.044], [4.184, 6.558, 10.741], [0.822, 1.492, 9.885], [7.275, 6.494, 6.385], [7.45, 6.322, 12.444], [1.608, 7.686, 14.6], [2.263, 4.556, 7.64], [8.531, 4.134, 7.97], [5.54, 10.404, 10.674], [10.399, 9.663, 6.906], [6.222, 5.468, 5.63], [3.064, 0.186, 9.151], [1.352, 0.65, 13.487], [7.186, 9.444, 6.966], [8.895, 2.476, 18.355], [4.033, 10.143, 23.612], [10.451, 9.22, 19.311], [9.126, 0.287, 19.1], [9.269, 2.497, 21.61], [7.529, 7.703, 23.566], [7.535, 10.146, 23.614], [5.78, 3.744, 23.194], [5.87, 6.18, 18.797], [7.532, 1.086, 22.089], [7.931, 9.086, 19.329], [7.327, 1.036, 20.014], [4.03, 2.45, 23.561], [0.477, 5.421, 16.879], [4.035, 6.33, 22.088], [9.282, 10.466, 21.8], [2.189, 5.614, 17.992], [4.029, 4.894, 23.62], [0.27, 1.316, 20.028], [2.275, 2.49, 21.609], [0.535, 4.89, 23.624], [9.277, 7.744, 21.608], [5.784, 10.467, 21.797], [3.692, 3.124, 18.93], [6.526, 4.007, 18.798], [4.286, 3.78, 15.005], [3.441, 4.083, 17.122], [7.565, 6.468, 19.971], [10.318, 7.394, 17.503], [5.784, 8.996, 23.186], [5.778, 2.494, 21.606], [2.368, 7.046, 19.358], [7.53, 4.895, 23.624], [9.314, 7.405, 19.315], [9.493, 5.086, 18.555], [0.525, 2.448, 23.564], [9.279, 3.745, 23.198], [6.05, 9.672, 19.612], [5.784, 5.215, 21.804], [5.41, 8.158, 18.559], [7.532, 6.334, 22.094], [4.094, 6.273, 19.969], [5.038, 2.546, 16.988], [2.286, 8.992, 23.187], [0.536, 6.328, 22.091], [9.897, 3.435, 19.694], [1.149, 8.988, 15.417], [2.291, 7.739, 21.602], [7.524, 2.452, 23.567], [4.039, 7.701, 23.56], [9.283, 5.218, 21.812], [2.259, 1.716, 19.372], [4.032, 1.081, 22.086], [0.787, 9.374, 17.365], [0.529, 6.525, 20.049], [4.667, 5.621, 17.204], [1.719, 0.736, 17.756], [0.54, 7.698, 23.558], [4.168, 0.848, 19.951], [2.284, 5.212, 21.801], [9.283, 8.997, 23.192], [5.989, 0.362, 18.04], [9.454, 10.46, 17.18], [0.533, 10.139, 23.617], [7.962, 4.339, 17.259], [5.586, 2.202, 18.985], [1.105, 3.321, 18.809], [2.28, 10.464, 21.798], [0.531, 1.08, 22.091], [2.281, 3.744, 23.194], [5.967, 1.526, 14.618], [5.785, 7.743, 21.602], [9.247, 4.468, 13.389], [2.103, 3.144, 13.644], [5.626, 1.696, 12.082], [4.214, 8.839, 17.177], [7.087, 10.169, 15.838], [7.254, 6.177, 17.228], [9.498, 4.409, 15.925], [6.852, 3.84, 15.617], [0.676, 2.289, 17.018], [5.628, 6.033, 15.082], [5.027, 9.032, 15.432], [10.073, 9.869, 12.682], [1.694, 3.744, 16.184], [8.035, 8.773, 13.598], [2.511, 8.543, 18.12]]}, "structure_after_r2SCAN": {"cell_angstrom": [10.5, 10.5, 29.0], "elements": "O O O O O O Si O O O O Si O Si O O O O O O Si Si O O O Si O O Si Si O O Si O O O Si Si O O O Si O Si O Si O O O O O Si Si Si O O Si Si O Si O Si O Si O O O Si O O O Si O O O Hf O O O Hf Hf Hf O O O Hf Hf O O O O O O O O O O O Hf O O Hf O Hf O Hf O O Hf Hf O O Hf O O Hf Hf Hf O O O O O Hf Hf Hf O O O O O O Hf O O O Hf Hf O O Hf Hf O O Sr Sr Sr Li Sr O O O Li Sr O Sr O O O", "tags": "100011010110110101000100011010111101001101001011100110001101101100100010121122221211212212122221111112212112212121122112222121111212211211122212111111111111111", "positions_angstrom": [[0.848, 7.505, 12.97], [0.661, 9.747, 8.352], [6.392, 0.08, 6.087], [7.056, 6.276, 7.977], [1.44, 4.999, 12.453], [6.614, 4.628, 10.013], [3.548, 4.322, 8.599], [10.147, 2.743, 11.987], [1.014, 5.761, 5.729], [1.566, 9.761, 11.041], [5.411, 7.821, 13.003], [2.032, 4.522, 6.028], [3.339, 9.47, 13.127], [6.067, 9.03, 10.012], [0.21, 8.219, 6.234], [8.862, 2.228, 9.691], [8.786, 9.761, 7.077], [3.554, 5.517, 9.633], [6.623, 9.384, 8.501], [3.448, 2.837, 9.246], [7.683, 5.137, 8.908], [4.149, 8.367, 13.946], [4.848, 4.446, 7.63], [6.923, 8.059, 6.152], [3.56, 4.6, 5.376], [10.379, 5.66, 9.549], [4.977, 5.517, 11.75], [0.083, 6.417, 8.14], [1.496, 0.008, 9.581], [8.781, 2.547, 8.101], [7.288, 8.503, 11.047], [2.959, 7.126, 11.511], [2.309, 0.024, 12.418], [3.095, 1.366, 12.073], [0.452, 0.403, 5.974], [0.302, 4.096, 9.748], [10.4, 6.648, 6.53], [6.131, 1.59, 6.654], [0.585, 6.67, 10.573], [0.779, 5.902, 15.014], [1.228, 3.154, 5.579], [1.526, 6.453, 11.865], [7.602, 1.926, 7.214], [0.953, 1.858, 6.54], [3.107, 7.086, 14.284], [5.069, 4.354, 6.023], [8.801, 5.768, 9.913], [5.104, 7.662, 9.993], [6.873, 3.738, 12.519], [2.431, 1.623, 7.15], [10.278, 2.245, 7.594], [10.321, 2.645, 10.416], [5.29, 2.363, 15.258], [3.51, 1.493, 8.342], [5.62, 2.829, 5.703], [5.017, 1.381, 7.808], [6.989, 7.857, 12.525], [6.507, 4.98, 11.627], [8.871, 6.285, 6.044], [4.204, 6.53, 10.705], [0.826, 1.451, 9.916], [7.275, 6.494, 6.385], [7.376, 6.234, 12.349], [1.467, 7.249, 14.483], [2.263, 4.556, 7.64], [8.531, 4.134, 7.97], [5.476, 10.311, 10.671], [10.399, 9.663, 6.906], [6.222, 5.468, 5.63], [3.064, 0.186, 9.151], [1.047, 0.346, 13.357], [7.186, 9.444, 6.966], [8.627, 2.023, 18.129], [3.775, 9.621, 23.377], [10.197, 8.74, 19.143], [8.874, -0.2, 18.901], [9.012, 1.974, 21.376], [7.272, 7.181, 23.332], [7.277, 9.624, 23.38], [5.523, 3.222, 22.96], [5.619, 5.689, 18.581], [7.274, 0.564, 21.855], [7.677, 8.594, 19.09], [7.074, 0.549, 19.789], [3.773, 1.928, 23.327], [0.222, 4.98, 16.691], [3.778, 5.808, 21.854], [9.024, 9.944, 21.566], [1.964, 5.181, 17.731], [3.772, 4.372, 23.385], [0.017, 0.843, 19.797], [2.018, 1.968, 21.374], [0.278, 4.368, 23.389], [9.02, 7.222, 21.374], [5.526, 9.945, 21.562], [3.443, 2.678, 18.715], [6.257, 3.516, 18.563], [4.042, 3.35, 14.802], [3.19, 3.631, 16.904], [7.32, 5.954, 19.75], [10.121, 6.936, 17.312], [5.527, 8.473, 22.952], [5.52, 1.972, 21.372], [2.112, 6.553, 19.159], [7.273, 4.373, 23.389], [9.058, 6.919, 19.098], [9.248, 4.62, 18.329], [0.268, 1.926, 23.33], [9.022, 3.223, 22.964], [5.798, 9.183, 19.386], [5.526, 4.692, 21.57], [5.164, 7.666, 18.363], [7.274, 5.812, 21.86], [3.836, 5.76, 19.743], [4.727, 2.023, 16.766], [2.028, 8.47, 22.952], [0.278, 5.806, 21.857], [9.633, 2.961, 19.476], [1.086, 8.534, 15.346], [2.034, 7.217, 21.368], [7.267, 1.93, 23.332], [3.782, 7.179, 23.325], [9.026, 4.696, 21.577], [2.014, 1.285, 19.167], [3.774, 0.559, 21.852], [0.582, 8.933, 17.23], [0.272, 6.009, 19.826], [4.436, 5.144, 16.98], [1.5, 0.298, 17.555], [0.283, 7.176, 23.324], [3.907, 0.372, 19.727], [2.026, 4.69, 21.567], [9.025, 8.475, 22.957], [5.735, -0.118, 17.829], [9.246, 9.998, 16.998], [0.276, 9.617, 23.383], [7.72, 3.86, 17.044], [5.32, 1.716, 18.758], [0.85, 2.89, 18.617], [2.022, 9.942, 21.563], [0.273, 0.558, 21.857], [2.024, 3.222, 22.96], [5.721, 1.108, 14.385], [5.527, 7.221, 21.368], [9.279, 4.569, 13.274], [1.823, 2.854, 13.48], [5.436, 1.659, 11.984], [3.968, 8.427, 17.044], [6.883, 9.81, 15.646], [7.015, 5.706, 17.02], [9.234, 4.037, 15.688], [6.567, 3.35, 15.482], [0.485, 1.797, 16.754], [5.416, 5.562, 14.873], [4.813, 8.64, 15.366], [9.892, 9.462, 12.46], [1.428, 3.31, 15.98], [7.901, 8.57, 13.622], [2.287, 8.115, 18.025]]}, "run_times": ["melt and quench of 2 cells with the learned potential PET-MAD, 64 runs (159 atoms): 2,457 to 6,247 s each on 4 vCPUs (AMD EPYC, Intel Xeon).", "r²SCAN relaxation, 128 runs (159 atoms): 148 to 805 s each on 16 vCPUs (AMD EPYC, Intel Xeon).", "HSE06 single point, 4 runs (159 atoms): 485 to 818 s each on 16 vCPUs (AMD EPYC, Intel Xeon)."]}